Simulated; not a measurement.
{"formula": "SrCoSi", "space_group": "P4/nmm", "property": "Bader charges", "method": {"name": "r²SCAN+rVV10, with Bader's analysis of the density", "program": "our DFT code", "known_error": "In our tests on over 100 crystals, our DFT code's and VASP's mean charges of an element differed by 0.01 e in the median, and by about 0.3 e at most, in perchlorates, where our DFT code's match a calculation with all the electrons."}, "notes": ["A Bader charge is not an oxidation state: in a salt it's usually smaller, and in an alloy it also counts how the atoms share the space.", "Our own script averages the atoms' charges, and gives any maximum of the density on a bond between two like atoms of a non-metal or metalloid to those atoms.", "Electrons between the atoms, as in an electride, count as an atom's unless the density has a maximum there."], "structure": {"origin_choice": 2, "cell": {"a": 3.88, "c": 8.962}, "sites": [["Sr", "2c", 0.25, 0.25, 0.3017], ["Co", "2a", 0.75, 0.25, 0], ["Si", "2c", 0.25, 0.25, 0.8749]], "relaxed_in": "r²SCAN+rVV10", "starting_structure": "a calculated one, made by putting other elements into a structure from the Materials Project or the Crystallography Open Database and relaxing it with the learned potential PET-OMat"}, "values": {"mean_charges_e": {"Sr": 1.17, "Co": -0.62, "Si": -0.55}, "mean_basin_volumes_Å3": {"Sr": 25.3, "Co": 14.7, "Si": 27.5}}, "ground_state": {"method": "r²SCAN+rVV10", "program": "our DFT code", "energy_above_hull_meV_per_atom": 0, "magnetic_order": "none"}, "run_times": {"this_property": ["Our DFT code, r²SCAN+rVV10 single point with Bader charges (6 atoms, 648 k-points): 23 s on 4 vCPUs (AMD EPYC)."]}}